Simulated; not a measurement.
{"formula": "BaSrCaMgSi2O8", "space_group": "P3m1", "property": "electric field gradients and quadrupole couplings", "method": {"name": "r²SCAN", "program": "dft", "known_error": "In our tests on 74 crystals, 83 quadrupole couplings of various elements lay typically 10% from the measured ones, and within 25% four times in five, though small ones can be far off."}, "notes": ["The gradients are for atoms at rest. Vzz is the tensor's principal value of largest size. A coupling is the size of eQVzz/h, for the isotope's tabulated quadrupole moment Q (Stone, IAEA, INDC(NDS)-0833, 2021). A site's number counts its element's sites in the structure's order.", "The remaining notes are on the crystal's structure and ground state.", "The gap in r²SCAN is typically 20 to 30% too narrow, by our tests."], "structure": {"cell": {"a": 5.463, "c": 6.908}, "sites": [["Ba", "1a", 0, 0, 0], ["Sr", "1b", "1/3", "2/3", 0.3441], ["Ca", "1c", "2/3", "1/3", 0.6645], ["Mg", "1a", 0, 0, 0.5009], ["Si", "1b", "1/3", "2/3", 0.7739], ["Si", "1c", "2/3", "1/3", 0.2262], ["O", "1b", "1/3", "2/3", 0.0046], ["O", "1c", "2/3", "1/3", 0.9923], ["O", "3d", 0.1747, 0.8253, 0.6783], ["O", "3d", 0.8247, 0.1753, 0.3231]], "relaxed_in": "r²SCAN", "starting_structure": "a calculated one from the Materials Project"}, "values": {"sites": {"Ba": {"Vzz_1e21_V_per_m2": -14.7, "asymmetry": 0.0, "isotope": "137Ba", "quadrupole_coupling_size_MHz": 84.2, "highest_NQR_line_MHz": 42.1}, "Sr": {"Vzz_1e21_V_per_m2": -5.1, "asymmetry": 0.0, "isotope": "87Sr", "quadrupole_coupling_size_MHz": 37.6, "highest_NQR_line_MHz": 6.26}, "Ca": {"Vzz_1e21_V_per_m2": -2.67, "asymmetry": 0.0, "isotope": "43Ca", "quadrupole_coupling_size_MHz": 2.64, "highest_NQR_line_MHz": 0.565}, "Mg": {"Vzz_1e21_V_per_m2": -0.152, "asymmetry": 0.0, "Vzz_axis": "along c", "isotope": "25Mg", "quadrupole_coupling_size_MHz": 0.729, "highest_NQR_line_MHz": 0.219}, "Si1": {"Vzz_1e21_V_per_m2": -2.91, "asymmetry": 0.0}, "Si2": {"Vzz_1e21_V_per_m2": -2.21, "asymmetry": 0.0}, "O1": {"Vzz_1e21_V_per_m2": 3.49, "asymmetry": 0.0, "isotope": "17O", "quadrupole_coupling_size_MHz": 2.16, "highest_NQR_line_MHz": 0.648}, "O2": {"Vzz_1e21_V_per_m2": 4.64, "asymmetry": 0.0, "isotope": "17O", "quadrupole_coupling_size_MHz": 2.87, "highest_NQR_line_MHz": 0.862}, "O3": {"Vzz_1e21_V_per_m2": 3.73, "asymmetry": 0.62, "isotope": "17O", "quadrupole_coupling_size_MHz": 2.31, "highest_NQR_line_MHz": 0.65}, "O4": {"Vzz_1e21_V_per_m2": 4.14, "asymmetry": 0.03, "isotope": "17O", "quadrupole_coupling_size_MHz": 2.56, "highest_NQR_line_MHz": 0.768}}}, "ground_state": {"method": "r²SCAN", "program": "dft", "energy_above_hull_meV_per_atom": 14, "magnetic_order": "none"}, "run_times": {"this_property": ["r²SCAN single point with electric field gradients (14 atoms, 288 k-points): 15 s on 4 vCPUs (AMD EPYC)."]}}